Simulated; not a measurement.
{"formula": "NaScBr3", "space_group": "P-1", "property": "effective masses", "method": {"name": "r²SCAN+rVV10 without spin–orbit coupling or phonons, as the bare bands' conductivity masses, averaged over each edge's carriers at 300 K", "program": "The DFT code and BoltzTraP2 26.3.1"}, "notes": ["A carrier's mass is the harmonic mean over directions.", "The distance to the next band is the least at one k-point, among the states within 0.1 eV of the edge.", "The moments are held in their order, which a real crystal may have lost at 300 K. Another order, even of nearly the same energy, can halve or double a heavy mass.", "Values are capped at 50 mₑ. A heavier mass is only rough, and the interpolation's noise can make it far too light.", "The remaining notes are on the crystal's structure and ground state.", "Without a U, the gap in r²SCAN+rVV10 of a compound with moments on an open d shell can be several times too narrow.", "r²SCAN+rVV10 can choose the wrong magnetic order, or give one to a crystal that really has none."], "caution": "Some of these results are doubtful; see the notes after them.", "structure": {"cell": {"a": 7.306, "b": 7.813, "c": 9.622, "alpha": 91.26, "beta": 103.41, "gamma": 90.44}, "sites": [["Na", "2i", 0.2148, 0.1243, 0.4631], ["Na", "2i", 0.2185, 0.6245, 0.4577], ["Sc", "2i", 0.3745, 0.656, 0.8606], ["Sc", "2i", 0.3884, 0.1283, 0.8706], ["Br", "2i", 0.021, 0.6327, 0.6924], ["Br", "2i", 0.027, 0.1302, 0.693], ["Br", "2i", 0.2371, 0.8915, 0.0182], ["Br", "2i", 0.262, 0.3927, 0.0126], ["Br", "2i", 0.4567, 0.3808, 0.6754], ["Br", "2i", 0.4596, 0.8806, 0.6675]], "relaxed_in": "r²SCAN+rVV10", "starting_structure": "a calculated one from the Alexandria database"}, "values": {"electron_mass_mₑ": 14, "electron_masses_by_direction_mₑ": {"at 17° from [110]": 6.4, "at 17° from c": 26, "at 25° from the normal to the bc plane": 38}, "electron_density_of_states_mass_mₑ": 7.9, "effective_density_of_conduction_states_at_300_K_per_cm3": 5.5e+20, "distance_to_the_next_conduction_band_of_its_spin_eV": 0.0, "hole_mass_mₑ": 10, "hole_masses_by_direction_mₑ": {"at 6° from the normal to the ac plane": 4.7, "at 7° from c": 15, "at 8° from the normal to the bc plane": "over 50"}, "hole_density_of_states_mass_mₑ": 6.1, "effective_density_of_valence_states_at_300_K_per_cm3": 3.8e+20, "distance_to_the_next_valence_band_of_its_spin_eV": 0.02}, "ground_state": {"method": "r²SCAN+rVV10", "program": "dft", "energy_above_hull_meV_per_atom": 52, "magnetic_order": "antiferromagnetic"}, "notes_on_the_results": {"notes": ["Holes: 4.69 mₑ at 6° from the normal to the ac plane, 15.1 at 7° from c and 51 at 8° from the normal to the bc plane, with a harmonic mean of 10.0. Their density-of-states mass, with all bands and valleys, is 6.12 mₑ. At the edge's own wavevector, the next band of its spin lies 0.15 eV lower. Among the states within 0.1 eV of the edge, that vertical distance falls to about 0.02 eV.", "The gap of these bands, 0.68 eV, is well under HSE06's, 1.15, so their edges may be other states than the real ones, or have other shapes.", "The magnetic cell is twice as large as the crystal's primitive cell. That folds the bands, so the next band can be the same one, brought from another wavevector.", "The remaining notes are on the crystal's structure and ground state.", "The crystal's relaxation began in space group P2_1/m with 10 atoms in the primitive cell, and didn't keep that symmetry.", "The pattern of the opposed spins is in doubt, since the order that was lowest in rougher runs seems to lack a change of structure by which the ground state gained.", "Against the structure on which the magnetic orders were first compared, the lowest one's relaxation strains the crystal by up to 2.3% and shifts atoms by up to 0.25 Å."], "on_the_method": {"known_error": "We have no test on magnets or on bands as narrow as its electrons' and holes', whose masses depend strongly on the functional, and whose real carriers often hop as small polarons."}}, "run_times": {"this_property": ["r²SCAN+rVV10 single point with band energies, 5 runs (40 atoms, 48 k-points, spin-polarised): from 74 s (bands at 26 k-points) to 12 min (bands at 320 k-points) on 16 vCPUs (Intel Xeon), summing to 34 min.", "BoltzTraP2, band interpolation and Boltzmann transport (40 atoms, 18 bands, 424 irreducible k-points): 5 s on 4 vCPUs (AMD EPYC).", "Together these used 9.0 vCPU-hours."]}}